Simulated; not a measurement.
{"formula": "CaPd2AsP", "space_group": "I4/mmm", "property": "relaxed structure and formation energy", "method": {"name": "r²SCAN", "program": "dft", "known_error": "On compounds other than oxides and halides in our tests, it missed measured formation enthalpies by 0.06 eV per atom and volumes by 1.6% on average. Its competing phases and elements may have used any of our builds. Put on one zero, their energies agreed within 0.13 meV per atom in nine of ten, but about one magnetic run in fifty ended in another state."}, "notes": ["A learned potential took the relaxation's first steps, and DFT finished it. No distortion of lower symmetry was looked for, except any that an order of spins or orbitals brings, so the crystal may be unstable against one.", "The hull is built from a list of measured and predicted phases of these elements, in the same method. Most of those were relaxed by a learned potential and then loosely by DFT, which in a few left the potential's cell as it was.", "In our tests the cohesive energies of 22 transition metals missed by 0.4 eV per atom on average, and a compound carries its elements' errors in proportion.", "The states at the Fermi level are averaged over about 0.1 eV.", "A label such as Pd1 counts that element's sites, in the structure's order.", "Our list of phases has no other structure of this formula, so none was compared."], "structure": {"cell": {"a": 4.146, "c": 20.982}, "sites": [["Ca", "4e", 0, 0, 0.1157], ["Pd", "4c", 0, 0.5, 0], ["Pd", "4e", 0, 0, 0.3222], ["As", "4d", 0, 0.5, 0.25], ["P", "4e", 0, 0, 0.4334]], "relaxed_in": "r²SCAN", "before_relaxation": {"source": "a calculated one, made by putting other elements into a structure from the Materials Project or the Crystallography Open Database and relaxing it with the learned potential PET-OMat", "space_group": "I4/mmm", "cell": {"a": 4.143, "c": 21.287}, "sites": [["Ca", "4e", 0, 0, 0.1171], ["Pd", "4c", 0, 0.5, 0], ["Pd", "4e", 0, 0, 0.3236], ["As", "4d", 0, 0.5, 0.25], ["P", "4e", 0, 0, 0.4334]]}}, "values": {"formation_energy_eV_per_atom": -0.824, "energy_above_hull_meV_per_atom": 48, "cohesive_energy_eV_per_atom": 4.13, "band_gap_eV": 0.0, "states_at_fermi_level_per_eV_per_atom": 0.39, "unenhanced_sommerfeld_coefficient_mJ_per_K2_per_mol_of_atoms": 0.92, "density_g_per_cm3": 6.61, "volume_Å3_per_atom": 18.03, "magnetic_order": "none", "dimensions_of_bonding": 3, "is_polar": false, "nearest_neighbours_Å": {"Pd–P": 2.33, "Pd–As": 2.57, "Ca–P": 3.11}, "neighbours": {"Ca": "4 P at 3.11 Å, 8 Pd (4 at 3.19 and 4 at 3.21 Å) and 4 As at 3.50 Å", "Pd1": "4 P at 2.50 Å, 4 Pd at 2.93 Å and 4 Ca at 3.19 Å", "Pd2": "1 P at 2.33 Å and 4 As at 2.57 Å", "As": "4 Pd at 2.57 Å, 4 As at 2.93 Å and 4 Ca at 3.50 Å", "P": "5 Pd (1 at 2.33 and 4 at 2.50 Å) and 4 Ca at 3.11 Å"}, "lowest_mixture_of_other_formulas": [{"formula": "Ca2Pd4P3", "space_group": "I-4m2", "share_of_atoms": 0.5, "formation_energy_eV_per_atom": -0.978, "structure_is_by_analogy": true}, {"formula": "Ca3Pd4As4", "space_group": "Pmmm", "share_of_atoms": 0.244, "formation_energy_eV_per_atom": -0.964, "structure_is_by_analogy": true}, {"formula": "PdAs2", "space_group": "Pa-3", "share_of_atoms": 0.167, "formation_energy_eV_per_atom": -0.345, "structure_is_from": "the Materials Project"}, {"formula": "Ca2Pd3P3", "space_group": "Immm", "share_of_atoms": 0.089, "formation_energy_eV_per_atom": -1.02, "structure_is_by_analogy": true}], "energy_above_that_mixture_meV_per_atom": 48}, "notes_on_the_results": {"notes": ["Through its 4 As and 4 P, Ca shares faces with 4 Ca and 5 Pd, edges with 4 Ca and 4 Pd, and corners with 4 Ca and 12 Pd. Through its 4 P, Pd1 shares edges with 4 Ca and 6 Pd, and corners with 8 Ca and 4 Pd (Pd–P–Pd 124°). Through its 4 As and 1 P, Pd2 shares faces with 5 Ca, edges with 4 Pd, and corners with 4 Ca and 8 Pd (Pd–As/P–Pd 108 to 124°).", "The formation energy is relative to fcc Ca, fcc Pd (ferromagnetic in r²SCAN, unlike the real metal; the moments lower that metal by about 10 meV per Pd atom), black As (not its usual form) and black P (measured enthalpies usually start from red P or else from white P, which lies higher).", "No lower state came from starting with parallel spins."]}, "run_times": {"relaxation_and_ground_state": ["r²SCAN single point, 5 runs (10 atoms): from 10 s (243 k-points, light settings) to 18 s (576 k-points) on 4 vCPUs (AMD EPYC), summing to 73 s.", "r²SCAN relaxation (10 atoms, 243 k-points, 6 steps): 11 s on 16 vCPUs (AMD EPYC).", "r²SCAN single point with band energies (10 atoms, 256 k-points, bands at 119 k-points): 9 s on 16 vCPUs (AMD EPYC).", "Together these used 10 vCPU-minutes."]}}